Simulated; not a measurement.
{"formula": "CsV2I8", "space_group": "P-1", "property": "magnetic ground state among collinear orders", "method": {"name": "r²SCAN+U+rVV10 (U = 1 eV on V)", "program": "dft", "known_error": "On oxides and halides with a U in our tests, it told rightly whether a magnet has a net moment or is an antiferromagnet in 158 of 184, missed measured ordered moments by 0.3 μB on average, and gave an order to 10 of 11 that really have none. Its competing phases and elements may have used any of our builds. Put on one zero, their energies agreed within 0.13 meV per atom in nine of ten, but about one magnetic run in fifty ended in another state."}, "notes": ["The moments are spins alone, and a site's is that within a sphere whose radius is about 0.4 of its atom's shortest bond.", "A label such as I2 counts that element's sites, in the structure's order.", "The values with spin–orbit coupling rest on a further run, with no atom moved and the spins started along c. All the others leave it out.", "The polarisation is averaged over about 0.1 eV.", "With a U, an order of the d orbitals can distort a crystal far more than it really does."], "caution": "Some of these results are doubtful; see the notes after them.", "structure": {"cell": {"a": 7.226, "b": 7.264, "c": 10.481, "alpha": 76.18, "beta": 82.92, "gamma": 60.2}, "sites": [["Cs", "1a", 0, 0, 0], ["V", "2i", 0.3376, 0.417, 0.745], ["I", "2i", 0.0075, 0.7808, 0.6694], ["I", "2i", 0.3198, 0.5639, 0.3244], ["I", "2i", 0.3294, 0.3288, 0.9982], ["I", "2i", 0.3408, 0.1073, 0.6686]], "relaxed_in": "r²SCAN+U+rVV10 (U = 1 eV on V)", "starting_structure": "a calculated one from the Alexandria database"}, "values": {"magnetic_order": "ferromagnetic", "kind_of_order_is_decided_in_this_method": true, "net_moment_μB_per_formula_unit": 3.0, "magnetisation_T": 0.075, "site_moments_μB": {"V": 1.72, "I2": -0.06, "I1": -0.08, "I4": -0.07, "I3": -0.06}, "spin_polarisation_at_fermi_level_percent": 100, "whole_band_gap_of_the_insulating_spin_eV": 2.98, "with_spin_orbit": {"sizes_of_spin_moments_μB": {"V": 1.74}, "net_spin_moment_μB_per_formula_unit": 3.09}, "without_it_on_the_same_k_points": {"sizes_of_spin_moments_μB": {"V": 1.72}, "net_spin_moment_μB_per_formula_unit": 3.0}, "list_of_orders": [{"order": "parallel spins", "energy_meV_per_magnetic_atom": 0}, {"order": "spins opposed in none of the V–V pairs at 5.50 Å, none at 6.65 Å and half at 6.68 Å", "energy_meV_per_magnetic_atom": 9.1}, {"order": "spins opposed in none of the V–V pairs at 5.50 Å, all at 6.65 Å and none at 6.68 Å", "energy_meV_per_magnetic_atom": 16.4}, {"order": "spins opposed in none of the V–V pairs at 5.50 Å, all at 6.65 Å and half at 6.68 Å", "energy_meV_per_magnetic_atom": 17.1}, {"order": "spins opposed in all of the V–V pairs at 5.50 Å, none at 6.65 Å and half at 6.68 Å", "energy_meV_per_magnetic_atom": 21}]}, "ground_state": {"method": "r²SCAN+U+rVV10", "program": "dft", "energy_above_hull_meV_per_atom": 108}, "notes_on_the_results": {"notes": ["By their coarse meshes of k-points, the list's energies can be several meV off.", "The crystal's relaxation began in space group C2/m with 11 atoms in the primitive cell, and didn't keep that symmetry.", "This is the lowest state found from 38 collinear starts. The list's distances and energies, per V, are from rougher runs with fewer k-points, on one structure close to the final one. The list leaves out further states, from +17.0 up.", "Parallel spins gain 434 meV per V by a distortion that changes the crystal's symmetry, to which an opposed order led.", "The electrons with a U may settle in several states, and this is the lowest that a search found in this cell. The orbitals with a U have less symmetry than the starting structure, and the atoms were free to follow.", "The ground state's Fermi level lies about 0.3 eV below a gap of about 1.1 eV, with 1 hole between them for every 11 atoms. It is a half-metal, with its gap in the minority spin.", "The crystal comes out as a metal with its U, which suits insulators: a U favours moments, and an order of charges or orbitals that would open a gap can be missed."]}}